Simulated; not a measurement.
{"formula": "Sr5TeSe4", "space_group": "I4/m", "property": "surface energy and band edges", "of": {"face": "(3 1 0)", "termination": "Sr, with Sr3TeSe4 at 0.10 Å beneath it as cut"}, "method": {"name": "r²SCAN+rVV10 on a slab, with HSE06 for the band edges that are marked so", "program": "dft", "known_error": "In our tests on ten faces, ionisation energies were on average 0.4 eV off in HSE06 and 0.8 in r²SCAN, and up to 1.1 and 1.7 too low (MgO), and seven faces' affinities 0.3 and 0.4 eV off on average, and up to 0.9 and 1.2; the surface energy is untested."}, "notes": ["The cut breaks 8.0 Sr–Se (3.08 to 3.18 Å) and 2.0 Sr–Te (3.27 Å) bonds per nm², for the two new faces together.", "The slab is bare and stoichiometric. A learned potential (PET-OMat) chose its cut and starting positions, from which r²SCAN+rVV10 relaxed it, with its middle held. A reconstruction may have been missed.", "The remaining notes are on the crystal's structure and ground state.", "The gap in r²SCAN+rVV10 is typically 20 to 30% too narrow, by our tests.", "With spin–orbit coupling a gap in r²SCAN+rVV10 is usually too narrow, so it needn't be nearer the real one than the gap without."], "structure": {"cell": {"a": 10.001, "c": 6.344}, "sites": [["Sr", "2a", 0, 0, 0], ["Sr", "8h", 0.1907, 0.3953, 0], ["Te", "2b", 0, 0, 0.5], ["Se", "8h", 0.1025, 0.6991, 0]], "relaxed_in": "r²SCAN+rVV10", "starting_structure": "a calculated one from the Alexandria database", "slab": {"atoms": 60, "thickness_A": 19.0, "surface_cell": {"a": 6.34, "b": 16.13, "gamma": 78.7}}}, "values": {"surface_energy_J_per_m2": 0.49, "ionisation_energy_eV": 4.77, "electron_affinity_eV": 2.32, "ionisation_energy_hse06_eV": 5.01, "electron_affinity_hse06_eV": 2.12, "gap_at_face_eV": 2.45, "tensile_surface_stress_averaged_over_directions_N_per_m": 0.8, "outer_atoms_move_out_from_slab_middle_A": {"Sr": -0.07}}, "ground_state": {"method": "r²SCAN+rVV10", "program": "dft", "energy_above_hull_meV_per_atom": 18, "magnetic_order": "none"}, "notes_on_the_results": {"notes": ["The values leave out spin–orbit coupling, which takes the crystal's gap from 2.45 to 2.27 eV, and can move both band edges."]}, "run_times": {"this_property": ["The learned potential PET-OMat, first guess at the structure, which DFT may not use (10 atoms): 6 s on 4 vCPUs (AMD EPYC).", "The learned potential PET-OMat, screening and relaxations of candidate slabs, 3 runs (at most 128 atoms): from 27 s (1 face) to 2.5 min (14 faces) on 16 vCPUs, summing to 3.6 min.", "r²SCAN+rVV10 relaxation in a fixed cell, 8 runs (cell with vacuum): from 13 s (40 atoms, 4 k-points, 4 steps) to 65 s (60 atoms, 6 k-points, 4 steps) on 16 vCPUs, summing to 4.4 min.", "r²SCAN+rVV10 single point, 11 runs: from 8 s (20 atoms, 32 k-points) to 69 s (60 atoms, 8 k-points, cell with vacuum) on 16 vCPUs (Intel Xeon), summing to 5.7 min.", "r²SCAN+rVV10 single point, 6 runs: from 10 s (10 atoms, 32 k-points) to 61 s (40 atoms, 2 k-points, cell with vacuum) on 4 vCPUs (Intel Xeon), summing to 3.1 min.", "r²SCAN+rVV10 single point with band energies, 4 runs (cell with vacuum): from 67 s (60 atoms, 8 k-points, bands at 15 k-points) to 3.3 min (60 atoms, 8 k-points, bands at 14 k-points) on 16 vCPUs, summing to 7.2 min.", "r²SCAN+rVV10 single point with band energies, 2 runs (10 atoms, bands at 1 k-point): 11 s (24 k-points) and 12 s (45 k-points) on 4 vCPUs (Intel Xeon).", "HSE06 single point with band energies (10 atoms, 45 k-points, bands at 3 k-points): 26 s on 16 vCPUs (AMD EPYC).", "HSE06 single point, 4 runs (cell with vacuum): from 21 s (20 atoms, 4 k-points) to 82 s (40 atoms, 4 k-points) on 16 vCPUs, summing to 3.6 min.", "Together these used 6.9 vCPU-hours.", "These runs were for 4 cuts of its faces together."]}}